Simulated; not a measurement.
{"formula": "NdPt2", "space_group": "Fd-3m", "property": "relaxed structure and ground state", "method": {"name": "HSEsol", "program": "our DFT code", "in_general": "The crystal is relaxed with density functional theory in our DFT code, a plane-wave PAW code, using HSEsol, a hybrid of PBEsol with a quarter of exact exchange at short range, with spin. DFT starts from a learned potential's guess (PET-MAD or PET-OMat) where that lies near the starting structure, and from the starting structure too where the guess goes far. A few collinear magnetic orders are tried wherever a moment survives, and the relaxation keeps the starting symmetry unless such an order lowers it. All this is at 0 K, for perfectly ordered crystals, without zero-point energy, spin–orbit coupling, a Hubbard U or long-range dispersion forces. Here r²SCAN relaxes each crystal first and searches its magnetic orders. HSEsol then relaxes it again on a coarser k-mesh, and its energy is corrected to the usual mesh by the change that r²SCAN shows between the two. In HSE06, where we tested it, that leaves an error of about 2 meV per atom in an insulator, and up to 20 in a metal. Where both functionals give a crystal no moments and a gap of over 0.15 eV, and r²SCAN shows that the coarser mesh displaces its structure, that is corrected in the same way.", "caveats": ["Holding 4f in the core can leave false steps in formation energy against La and Lu, which keep it in the valence. We haven't measured them in HSEsol. A frozen 4f shell overstates the lanthanides' contraction. In our r²SCAN tests against measured cells, insulators' volumes were typically 2% too large with Pr or Nd and 1 to 2% too small with Dy to Tm, against 0.5% too large with Y, La or Lu.", "HSEsol keeps HSE06's screening length, which HSE06's authors chose partly by its agreement with 13 solids' measured band gaps.", "Our PAW files hold the 4f electrons of Nd in the core, as those of a trivalent ion, so its 4f moments and levels are left out unless a method treats that shell by name."]}, "notes": ["Nd is calculated as trivalent, with its 4f electrons held in the core, so their moment and levels are left out. Its PAW file is pslibrary's, regenerated by Quantum ESPRESSO 7.5's atomic code with an added f projector that was set by agreement with VASP.", "Holding 4f in the core can leave false steps in formation energy against La and Lu, which keep it in the valence. We haven't measured them in HSEsol. A frozen 4f shell overstates the lanthanides' contraction. In our r²SCAN tests against measured cells, insulators' volumes were typically 2% too large with Pr or Nd and 1 to 2% too small with Dy to Tm, against 0.5% too large with Y, La or Lu.", "HSEsol began from r²SCAN's result, and ran on a coarser k-mesh. Its energy is corrected to the usual mesh by the change that r²SCAN shows between the two, which in a metal leaves it uncertain by 5 to 20 meV per atom."], "values": {"volume_Å3_per_atom": 18.81, "density_g_per_cm3": 15.72, "formation_energy_eV_per_atom": -1.184, "band_gap_eV": 0.0, "magnetic_order_without_4f_moments": "none"}, "structure": {"origin_choice": 2, "cell": {"a": 7.672}, "sites": [["Nd", "8a", 0.125, 0.125, 0.125], ["Pt", "16d", 0.5, 0.5, 0.5]], "relaxed_in": "HSEsol", "starting_structure": "a measured one from the Crystallography Open Database", "before_relaxation": {"space_group": "Fd-3m", "origin_choice": 2, "cell": {"a": 7.694}, "sites": [["Nd", "8a", 0.125, 0.125, 0.125], ["Pt", "16d", 0.5, 0.5, 0.5]]}}, "measured": ["Measured at an unlisted temperature: a = 7.694 Å (Compton and Matthias, Acta Crystallographica 12, 651, 1959; COD 2310887). The relaxed volume is 0.9% smaller."], "notes_on_the_results": {"notes": ["Relaxed NdPt₂: space group Fd-3m, 6 atoms in the primitive cell, 18.81 Å³ per atom, 15.72 g/cm³", "Neighbours: Nd has 12 Pt at 3.18 Å and 4 Nd at 3.32 Å. Pt has 6 Pt at 2.71 Å and 6 Nd at 3.18 Å [icosahedron].", "Formation energy: −1.184 eV per atom, from double hcp Nd (space group P6_3/mmc) and fcc Pt (space group Fm-3m, ferromagnetic in the lowest state that our search found in HSEsol, unlike the real metal).", "Magnetism: no moments. Nd's 4f moment is left out, since its 4f electrons are held in the core. No lower state with moments came from a search in r²SCAN, or from a start with high spins in HSEsol.", "r²SCAN had relaxed the crystal to 19.45 Å³ per atom.", "Band gap (HSEsol): none, so it is a metal."]}, "run_times": {"this_calculation": ["The learned potential PET-OMat, first guess at the structure, which DFT may not use (6 atoms): 8 s on 4 vCPUs (Intel Xeon).", "Our DFT code, r²SCAN single point, 7 runs (6 atoms): from 4 s (5×5×5 k-mesh) to 6 s (9×9×9 k-mesh) on 4 vCPUs (AMD EPYC), summing to 37 s.", "Our DFT code, r²SCAN relaxation (6 atoms, 7×7×7 k-mesh, 4 steps): 7 s on 4 vCPUs (AMD EPYC).", "Our DFT code, HSEsol single point, 3 runs (6 atoms, 5×5×5 k-mesh): from 27 s to 39 s (both of those: spin-polarised) on 16 vCPUs (AMD EPYC), summing to 1.7 min.", "Our DFT code, HSEsol relaxation (6 atoms, 5×5×5 k-mesh, 5 steps): 92 s on 16 vCPUs (Intel Xeon).", "Together these used 55 vCPU-minutes."]}}